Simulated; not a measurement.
{"formula": "Mg3Bi2", "space_group": "P-3m1", "property": "orbital make-up of the electronic states", "method": {"name": "r²SCAN+rVV10, with Löwdin's projections of the states", "program": "our DFT code", "known_error": "In our tests on 61 crystals, our DFT code and VASP agreed within 0.05 eV on a centre and 1 point on a share nine times in ten, but another choice of orbitals often changes a share by 10 to 60% of itself, and typically moves a centre by 0.1 eV, or by 0.3 for an early metal's d and 0.7 for a metal's p."}, "notes": ["Our DFT code projects the states on free atoms' orbitals, made orthogonal by Löwdin's method, and our own script averages over energy, so counts and shares are approximate.", "A shell's centre is the mean energy of the middle 80% of its filled states, over all its element's atoms, and its marks are the means around their 10% and 90% points. Its count includes its share of the bonds, so a formally empty shell has one too.", "Energies are from the valence-band top, and states are counted down to −17 eV. A shell may have gaps between its marks, so its centre is a mean and needn't be a level. Weight in a distant band can pull a mark far out, and the centre too.", "The shares of the highest filled and the lowest empty state are means over any states that are degenerate with them. Those within 0.3 eV can differ, since a flatter band nearby can outweigh that state.", "These states are calculated without spin–orbit coupling, which would split Bi 6p, and could mix or swap the make-up of the band edges.", "The remaining notes are on the crystal's structure and ground state.", "Without spin–orbit coupling, the gap in r²SCAN+rVV10 of a compound of Pb, Bi or Po can be far wider than the real one, as it is in PbTe and Bi₂Te₃.", "With spin–orbit coupling a gap in r²SCAN+rVV10 is usually too narrow, so it needn't be nearer the real one than the gap without."], "caution": "Some of these results are doubtful; see the notes after them.", "values": {"filled_shells": {"Bi 6s": {"electrons_per_atom": 1.9, "centre_eV": -11.01, "lower_mark_eV": -11.5, "upper_mark_eV": -8.6}, "Bi 6p": {"electrons_per_atom": 4.9, "centre_eV": -2.5, "lower_mark_eV": -4.5, "upper_mark_eV": -0.9}}, "shares_within_0.3_eV_of_the_valence_band_top_percent": {"Bi 6p": 94, "Bi 6s": 1, "the rest": 5}, "shares_within_0.3_eV_of_the_conduction_band_bottom_percent": {"Bi 6p": 9, "Bi 6s": 5, "the rest": 86}, "shares_of_the_highest_filled_state_percent": {"Bi 6p": 93, "Bi 6s": 2, "the rest": 5}, "shares_of_the_lowest_empty_state_percent": {"Bi 6s": 6, "Bi 6p": 4, "the rest": 90}}, "structure": {"cell": {"a": 4.647, "c": 7.373}, "sites": [["Mg", "1a", 0, 0, 0], ["Mg", "2d", "1/3", "2/3", 0.3711], ["Bi", "2d", "1/3", "2/3", 0.7773]], "relaxed_in": "r²SCAN+rVV10", "starting_structure": "a calculated one from the Materials Project"}, "ground_state": {"method": "r²SCAN+rVV10", "program": "our DFT code", "energy_above_hull_meV_per_atom": 0, "magnetic_order": "none"}, "notes_on_the_results": {"notes": ["The rest of the states lies in shells that aren't named, such as most elements' outer s, or in no orbital, as between the atoms. At the conduction-band bottom it is so large that the named shells are a poor description. Most metals' empty p shells aren't projected on, so their neighbours' counts and shares take in part of that weight."]}, "run_times": {"this_property": ["Our DFT code, r²SCAN+rVV10 single point with density of states (5 atoms, 196 k-points, 1,568-point k-mesh for the density of states): 4 s on 16 vCPUs (AMD EPYC)."]}}